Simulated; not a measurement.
{"formula": "Cs2SiO2(OH)2", "space_group": "P-1", "property": "electric field gradients and quadrupole couplings", "method": {"name": "r²SCAN", "program": "dft", "known_error": "In our tests on 74 crystals, 83 quadrupole couplings of various elements lay typically 10% from the measured ones, and within 25% four times in five, though small ones can be far off."}, "notes": ["The gradients are for atoms at rest. Vzz is the tensor's principal value of largest size. A coupling is the size of eQVzz/h, for the isotope's tabulated quadrupole moment Q (Stone, IAEA, INDC(NDS)-0833, 2021). A site's number counts its element's sites in the structure's order.", "Our tests had no ²H. Where water or a CH₃, NH₃ or NH₄ group turns, a measured coupling is an average, and can be far smaller.", "The remaining notes are on the crystal's structure and ground state.", "The gap in r²SCAN is typically 20 to 30% too narrow, by our tests."], "caution": "Some of these results are doubtful; see the notes after them.", "values": {"sites": {"Cs1": {"Vzz_1e21_V_per_m2": 8.11, "asymmetry": 0.07, "isotope": "133Cs", "quadrupole_coupling_size_MHz": 0.672, "highest_NQR_line_MHz": 0.144}, "Cs2": {"Vzz_1e21_V_per_m2": 9.97, "asymmetry": 0.61, "isotope": "133Cs", "quadrupole_coupling_size_MHz": 0.827, "highest_NQR_line_MHz": 0.17}, "H1": {"Vzz_1e21_V_per_m2": 2.99, "asymmetry": 0.09, "isotope": "2H", "quadrupole_coupling_size_MHz": 0.207, "highest_NQR_line_MHz": 0.16}, "H2": {"Vzz_1e21_V_per_m2": 3.07, "asymmetry": 0.08, "isotope": "2H", "quadrupole_coupling_size_MHz": 0.212, "highest_NQR_line_MHz": 0.163}, "Si": {"Vzz_1e21_V_per_m2": -4.34, "asymmetry": 0.97}, "O1": {"Vzz_1e21_V_per_m2": 10.7, "asymmetry": 0.72, "Vzz_axis": "at 17° to the line to its nearest atom, an H", "isotope": "17O", "quadrupole_coupling_size_MHz": 6.62, "highest_NQR_line_MHz": 1.83}, "O2": {"Vzz_1e21_V_per_m2": 3.66, "asymmetry": 0.58, "Vzz_axis": "towards a neighbouring Si", "isotope": "17O", "quadrupole_coupling_size_MHz": 2.27, "highest_NQR_line_MHz": 0.642}, "O3": {"Vzz_1e21_V_per_m2": 3.82, "asymmetry": 0.27, "Vzz_axis": "towards a neighbouring Si", "isotope": "17O", "quadrupole_coupling_size_MHz": 2.37, "highest_NQR_line_MHz": 0.7}, "O4": {"Vzz_1e21_V_per_m2": 10.5, "asymmetry": 0.69, "Vzz_axis": "at 18° to the line to its nearest atom, an H", "isotope": "17O", "quadrupole_coupling_size_MHz": 6.51, "highest_NQR_line_MHz": 1.81}}}, "structure": {"cell": {"a": 6.323, "b": 6.294, "c": 8.463, "alpha": 75.02, "beta": 70.38, "gamma": 80.32}, "sites": [["Cs", "2i", 0.173, 0.1957, 0.3177], ["Cs", "2i", 0.2178, 0.7738, 0.0388], ["H", "2i", 0.2362, 0.4787, 0.526], ["H", "2i", 0.3879, 0.7174, 0.5722], ["Si", "2i", 0.3805, 0.3845, 0.7334], ["O", "2i", 0.1954, 0.3636, 0.6337], ["O", "2i", 0.288, 0.288, 0.9348], ["O", "2i", 0.3694, 0.7083, 0.367], ["O", "2i", 0.3748, 0.6644, 0.6957]], "relaxed_in": "r²SCAN", "starting_structure": "a calculated one from the Materials Project"}, "ground_state": {"method": "r²SCAN", "program": "dft", "energy_above_hull_meV_per_atom": 47, "magnetic_order": "none"}, "notes_on_the_results": {"notes": ["By Löwdin's projections, O1's p orbital along the axis of Vzz holds 1.50 electrons, and the two across it 1.79 each on average; O3's p orbital along the axis of Vzz holds 1.64 electrons, and the two across it 1.74 each on average; O4's p orbital along the axis of Vzz holds 1.50 electrons, and the two across it 1.79 each on average. These counts move charge from anions to cations, so they compare only between sites with like neighbours, and to about 0.03 electron. In our tests such counts followed large changes of a gradient, but not always those of about 10%.", "Where the asymmetry is near 1, Vzz's sign and axis say little."]}, "run_times": {"this_property": ["r²SCAN single point with electric field gradients (18 atoms, 144 k-points): 5 s on 16 vCPUs (AMD EPYC).", "r²SCAN single point (18 atoms, 144 k-points): 25 s on 16 vCPUs (Intel Xeon).", "Together these used 8.0 vCPU-minutes."]}}